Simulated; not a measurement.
{"formula": "Li8P2S", "space_group": "Immm", "property": "band gap", "method": {"name": "HSE06, without phonons or spin–orbit coupling, but for the values that name the coupling", "program": "dft", "known_error": "In our tests on 150 semiconductors to which it gave 1 to 4 eV, HSE06 missed the measured gap by 0.3 eV on average, and was up to about 1 eV too narrow in ionic ones."}, "notes": ["Coordinates of k are in the reciprocal axes of the conventional cell."], "values": {"band_gap_eV": 2.07, "gap_type": "direct", "valence_top_at": "zone-boundary point k = (0, 0, 1)", "conduction_bottom_at": "zone-boundary point k = (0, 0, 1)", "least_direct_gap_eV": 2.07, "band_gap_with_spin_orbit_eV": 2.07}, "structure": {"cell": {"a": 4.19, "b": 5.758, "c": 12.715}, "sites": [["Li", "4g", 0, 0.272, 0], ["Li", "4i", 0, 0, 0.1931], ["Li", "8l", 0, 0.239, 0.3505], ["P", "4j", 0.5, 0, 0.3247], ["S", "2b", 0, 0.5, 0.5]], "relaxed_in": "r²SCAN", "starting_structure": "a calculated one from the Alexandria database"}, "ground_state": {"method": "r²SCAN", "program": "dft", "energy_above_hull_meV_per_atom": 47, "band_gap_eV": 1.81, "magnetic_order": "none"}, "notes_on_the_results": {"notes": ["Spin–orbit coupling doesn't change the gap in r²SCAN on this structure, and so is taken not to change HSE06's."]}, "run_times": {"this_property": ["HSE06 single point with band energies (11 atoms, 72 k-points, bands at 1 k-point): 4 s on 16 vCPUs (AMD EPYC).", "r²SCAN+SOC single point with band energies (11 atoms, 64 k-points, with a search for the band edges over many further k-points): 6 s on 16 vCPUs (Intel Xeon).", "Together these used 2.7 vCPU-minutes.", "Of these, the runs added for a study of the band edges with spin–orbit coupling (methods run: r²SCAN+SOC) used 96 vCPU-seconds.", "A calculation may also rest on runs that weren't added for it."]}}